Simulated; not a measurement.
{"series": "Wet etching by NH₃, with 3 further water molecules: Si–SiH₃, with OH or SiH₃ on the centre", "what_changes": "the number of SiH₃ groups on the centre", "about": "These values are gathered from the members' own records, and the series may have further members that aren't given here. A pair of members is compared in the methods that have both. The methods disagree on it if two put it in opposite orders, each by more than any stated margin, and it's otherwise too close to tell if one is within that margin. Signs are counted likewise. A percentage is null where the mean size is within the margin. Agreement between methods doesn't show that they're right.", "quantities": [{"quantity": "the free-energy barrier at 25 °C, in kJ/mol, as the largest rise from the separate reactants, their complex or an intermediate", "methods_and_checks": ["Each cluster is a free molecule, whose name gives the bond that breaks after a dash, or as atoms 1 and 2 of its SMILES, and one step's rate isn't a film's etch rate. The functionals' values are def2-TZVPD single points by PySCF 2.15.1, in SMD water unless another continuum is named, on B3LYP-D4's structures, which a learned potential proposed, and with B3LYP-D4's vibrations. Any CCSD(T) is Psi4 1.11's DLPNO, with MP2's correction to the basis limit and ωB97M-V's solvation. The separate reactants are the cluster alone, and the etchant with its waters, each at 1 mol/L but for water, which is pure. Every method's barrier is along the path whose top is the lowest found by ωB97M-V, though it may start from a minimum beside that path, and every method's highest free energy is on that same path, which needn't be the lowest by the other methods. These calculations missed their check against measurements. ωB97M-V's barriers are 13 kJ/mol (17%) off on average for molecules in water, and order 49 of 53 clearly different pairs rightly, but its differences are about as far off as the measured ones are large. Against films' etch rates it's 27 kJ/mol (30%) off for Si, Ge and their compounds, and 44 (54%) too low for metals' oxides. It orders only 24 of 35 clear pairs of films rightly, and wrongly makes nitride faster than silica in dilute HF, and Ge slower than Si in H₂O₂."], "members": [{"member": "Si(OH)₃–SiH₃", "note": "Associative.", "ωB97M-V": 95.0, "PBE0-D3(BJ)": 96.9, "r²SCAN-D4": 96.5, "LC-ωPBE-D3(BJ)": 112.9, "CCSD(T)": 107.5, "ωB97M-V in C-PCM": 96.7}, {"member": "Si(SiH₃)(OH)₂–SiH₃", "note": "Associative.", "ωB97M-V": 89.8, "PBE0-D3(BJ)": 88.8, "r²SCAN-D4": 89.6, "LC-ωPBE-D3(BJ)": 103.9, "CCSD(T)": 101.3, "ωB97M-V in C-PCM": 93.5}, {"member": "Si(SiH₃)₂(OH)–SiH₃", "note": "Associative. Its record lists a doubt.", "ωB97M-V": 117.1, "PBE0-D3(BJ)": 117.1, "r²SCAN-D4": 118.1, "LC-ωPBE-D3(BJ)": 130.1, "CCSD(T)": 130.2, "ωB97M-V in C-PCM": 120.9}], "agreement": {"margin": 4.0, "all methods": {"on_each_member's_sign": {"agree": 3, "disagree": 0}, "on_each_pair's_order": {"agree": 2, "disagree": 0, "too_close_to_tell": 1}}, "PBE0-D3(BJ) against ωB97M-V": {"on_each_member's_sign": {"agree": 3, "disagree": 0}, "on_each_pair's_order": {"agree": 3, "disagree": 0}, "mean_difference": 0.3, "mean_absolute_difference_as_percent_of_the_mean_size": 1.0, "mean_absolute_difference_in_changes_between_members_as_percent_of_their_mean_size": 10.6}, "r²SCAN-D4 against ωB97M-V": {"on_each_member's_sign": {"agree": 3, "disagree": 0}, "on_each_pair's_order": {"agree": 3, "disagree": 0}, "mean_difference": 0.767, "mean_absolute_difference_as_percent_of_the_mean_size": 0.9, "mean_absolute_difference_in_changes_between_members_as_percent_of_their_mean_size": 6.2}, "LC-ωPBE-D3(BJ) against ωB97M-V": {"on_each_member's_sign": {"agree": 3, "disagree": 0}, "on_each_pair's_order": {"agree": 3, "disagree": 0}, "mean_difference": 15.0, "mean_absolute_difference_as_percent_of_the_mean_size": 14.9, "mean_absolute_difference_in_changes_between_members_as_percent_of_their_mean_size": 17.9}, "CCSD(T) against ωB97M-V": {"on_each_member's_sign": {"agree": 3, "disagree": 0}, "on_each_pair's_order": {"agree": 3, "disagree": 0}, "mean_difference": 12.4, "mean_absolute_difference_as_percent_of_the_mean_size": 12.3, "mean_absolute_difference_in_changes_between_members_as_percent_of_their_mean_size": 5.9}, "ωB97M-V in C-PCM against ωB97M-V": {"on_each_member's_sign": {"agree": 3, "disagree": 0}, "on_each_pair's_order": {"agree": 2, "disagree": 0, "too_close_to_tell": 1}, "mean_difference": 3.07, "mean_absolute_difference_as_percent_of_the_mean_size": 3.0, "mean_absolute_difference_in_changes_between_members_as_percent_of_their_mean_size": 7.7}}}, {"quantity": "the path's highest free energy above the separate reactants at 25 °C, in kJ/mol", "methods_and_checks": ["Each cluster is a free molecule, whose name gives the bond that breaks after a dash, or as atoms 1 and 2 of its SMILES, and one step's rate isn't a film's etch rate. The functionals' values are def2-TZVPD single points by PySCF 2.15.1, in SMD water unless another continuum is named, on B3LYP-D4's structures, which a learned potential proposed, and with B3LYP-D4's vibrations. Any CCSD(T) is Psi4 1.11's DLPNO, with MP2's correction to the basis limit and ωB97M-V's solvation. The separate reactants are the cluster alone, and the etchant with its waters, each at 1 mol/L but for water, which is pure. Every method's barrier is along the path whose top is the lowest found by ωB97M-V, though it may start from a minimum beside that path, and every method's highest free energy is on that same path, which needn't be the lowest by the other methods. These calculations missed their check against measurements. ωB97M-V's barriers are 13 kJ/mol (17%) off on average for molecules in water, and order 49 of 53 clearly different pairs rightly, but its differences are about as far off as the measured ones are large. Against films' etch rates it's 27 kJ/mol (30%) off for Si, Ge and their compounds, and 44 (54%) too low for metals' oxides. It orders only 24 of 35 clear pairs of films rightly, and wrongly makes nitride faster than silica in dilute HF, and Ge slower than Si in H₂O₂."], "members": [{"member": "Si(OH)₃–SiH₃", "ωB97M-V": 95.0, "PBE0-D3(BJ)": 96.9, "r²SCAN-D4": 96.5, "LC-ωPBE-D3(BJ)": 112.9, "CCSD(T)": 107.5, "ωB97M-V in C-PCM": 96.7}, {"member": "Si(SiH₃)(OH)₂–SiH₃", "ωB97M-V": 89.8, "PBE0-D3(BJ)": 88.8, "r²SCAN-D4": 89.6, "LC-ωPBE-D3(BJ)": 103.9, "CCSD(T)": 101.3, "ωB97M-V in C-PCM": 93.5}, {"member": "Si(SiH₃)₂(OH)–SiH₃", "ωB97M-V": 117.1, "PBE0-D3(BJ)": 117.1, "r²SCAN-D4": 118.1, "LC-ωPBE-D3(BJ)": 130.1, "CCSD(T)": 130.2, "ωB97M-V in C-PCM": 120.9}], "agreement": {"margin": 4.0, "all methods": {"on_each_member's_sign": {"agree": 3, "disagree": 0}, "on_each_pair's_order": {"agree": 2, "disagree": 0, "too_close_to_tell": 1}}, "PBE0-D3(BJ) against ωB97M-V": {"on_each_member's_sign": {"agree": 3, "disagree": 0}, "on_each_pair's_order": {"agree": 3, "disagree": 0}, "mean_difference": 0.3, "mean_absolute_difference_as_percent_of_the_mean_size": 1.0, "mean_absolute_difference_in_changes_between_members_as_percent_of_their_mean_size": 10.6}, "r²SCAN-D4 against ωB97M-V": {"on_each_member's_sign": {"agree": 3, "disagree": 0}, "on_each_pair's_order": {"agree": 3, "disagree": 0}, "mean_difference": 0.767, "mean_absolute_difference_as_percent_of_the_mean_size": 0.9, "mean_absolute_difference_in_changes_between_members_as_percent_of_their_mean_size": 6.2}, "LC-ωPBE-D3(BJ) against ωB97M-V": {"on_each_member's_sign": {"agree": 3, "disagree": 0}, "on_each_pair's_order": {"agree": 3, "disagree": 0}, "mean_difference": 15.0, "mean_absolute_difference_as_percent_of_the_mean_size": 14.9, "mean_absolute_difference_in_changes_between_members_as_percent_of_their_mean_size": 17.9}, "CCSD(T) against ωB97M-V": {"on_each_member's_sign": {"agree": 3, "disagree": 0}, "on_each_pair's_order": {"agree": 3, "disagree": 0}, "mean_difference": 12.4, "mean_absolute_difference_as_percent_of_the_mean_size": 12.3, "mean_absolute_difference_in_changes_between_members_as_percent_of_their_mean_size": 5.9}, "ωB97M-V in C-PCM against ωB97M-V": {"on_each_member's_sign": {"agree": 3, "disagree": 0}, "on_each_pair's_order": {"agree": 2, "disagree": 0, "too_close_to_tell": 1}, "mean_difference": 3.07, "mean_absolute_difference_as_percent_of_the_mean_size": 3.0, "mean_absolute_difference_in_changes_between_members_as_percent_of_their_mean_size": 7.7}}}, {"quantity": "the free energy of the whole reaction with the neutral reagent, between separate molecules with no explicit water at 25 °C, in kJ/mol", "methods_and_checks": ["Each cluster is a free molecule, whose name gives the bond that breaks after a dash, or as atoms 1 and 2 of its SMILES, and one step's rate isn't a film's etch rate. The functionals' values are def2-TZVPD single points by PySCF 2.15.1, in SMD water unless another continuum is named, on B3LYP-D4's structures, which a learned potential proposed, and with B3LYP-D4's vibrations. Any CCSD(T) is Psi4 1.11's DLPNO, with MP2's correction to the basis limit and ωB97M-V's solvation. The separate reactants are the cluster alone, and the etchant with its waters, each at 1 mol/L but for water, which is pure.", "Against eight measured equilibria, ωB97M-V's net reactions are 28 kJ/mol (109%) too favourable for the four in which HF replaces a borate's OH, and 6 (47%) off on average for the rest."], "members": [{"member": "Si(OH)₃–SiH₃", "ωB97M-V": -85.2, "PBE0-D3(BJ)": -67.7, "r²SCAN-D4": -77.2, "LC-ωPBE-D3(BJ)": -74.8, "CCSD(T)": -80.9, "ωB97M-V in C-PCM": -83.6}, {"member": "Si(SiH₃)(OH)₂–SiH₃", "ωB97M-V": -82.3, "PBE0-D3(BJ)": -64.5, "r²SCAN-D4": -75.5, "LC-ωPBE-D3(BJ)": -70.8, "CCSD(T)": -77.5, "ωB97M-V in C-PCM": -81.0}, {"member": "Si(SiH₃)₂(OH)–SiH₃", "ωB97M-V": -60.9, "PBE0-D3(BJ)": -41.1, "r²SCAN-D4": -50.0, "LC-ωPBE-D3(BJ)": -49.7, "CCSD(T)": -54.9, "ωB97M-V in C-PCM": -59.6}], "agreement": {"margin": 4.0, "all methods": {"on_each_member's_sign": {"agree": 3, "disagree": 0}, "on_each_pair's_order": {"agree": 2, "disagree": 0, "too_close_to_tell": 1}}, "PBE0-D3(BJ) against ωB97M-V": {"on_each_member's_sign": {"agree": 3, "disagree": 0}, "on_each_pair's_order": {"agree": 2, "disagree": 0, "too_close_to_tell": 1}, "mean_difference": 18.4, "mean_absolute_difference_as_percent_of_the_mean_size": 24.1, "mean_absolute_difference_in_changes_between_members_as_percent_of_their_mean_size": 9.5}, "r²SCAN-D4 against ωB97M-V": {"on_each_member's_sign": {"agree": 3, "disagree": 0}, "on_each_pair's_order": {"agree": 2, "disagree": 0, "too_close_to_tell": 1}, "mean_difference": 8.57, "mean_absolute_difference_as_percent_of_the_mean_size": 11.3, "mean_absolute_difference_in_changes_between_members_as_percent_of_their_mean_size": 16.9}, "LC-ωPBE-D3(BJ) against ωB97M-V": {"on_each_member's_sign": {"agree": 3, "disagree": 0}, "on_each_pair's_order": {"agree": 2, "disagree": 0, "too_close_to_tell": 1}, "mean_difference": 11.0, "mean_absolute_difference_as_percent_of_the_mean_size": 14.5, "mean_absolute_difference_in_changes_between_members_as_percent_of_their_mean_size": 4.5}, "CCSD(T) against ωB97M-V": {"on_each_member's_sign": {"agree": 3, "disagree": 0}, "on_each_pair's_order": {"agree": 2, "disagree": 0, "too_close_to_tell": 1}, "mean_difference": 5.03, "mean_absolute_difference_as_percent_of_the_mean_size": 6.6, "mean_absolute_difference_in_changes_between_members_as_percent_of_their_mean_size": 7.0}, "ωB97M-V in C-PCM against ωB97M-V": {"on_each_member's_sign": {"agree": 3, "disagree": 0}, "on_each_pair's_order": {"agree": 2, "disagree": 0, "too_close_to_tell": 1}, "mean_difference": 1.4, "mean_absolute_difference_as_percent_of_the_mean_size": 1.8, "mean_absolute_difference_in_changes_between_members_as_percent_of_their_mean_size": 1.2}}}]}